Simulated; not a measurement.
{"formula": "Ag2MnTeO6", "space_group": "R3", "property": "piezoelectric response", "method": {"name": "r²SCAN+U (U = 1.7 eV on Mn), from the Berry phases and stresses of strained cells, the Born charges and the vibrations at Γ, at 0 K, with those charges from Berry phases, and with the electronic permittivity in HSE06, in its magnetic order", "program": "dft", "known_error": "In our tests of r²SCAN on three crystals like wurtzite, d₃₃ was 2 to 20% from the measured one, and a soft crystal's coefficients, or those whose electrons' and atoms' parts largely cancel, can be much further off; none of those tests was on a magnet."}, "notes": ["Perturbation theory here doesn't take r²SCAN with spin, so the electronic permittivity, on which k² and g rest in part, is HSE06's. In our tests HSE06's electronic permittivity was 5% below the measured one in MnO, and 7 to 25% below PBEsol+U's in four oxides.", "The coefficients are the independent ones of one domain, in Voigt's notation, with x along a and y in the plane of a and b. e is for a held strain, and d for a free crystal. Both change sign in the inverted crystal.", "The values leave out spin–orbit coupling.", "The remaining notes are on the crystal's structure and ground state.", "In our tests on oxides, the gap in r²SCAN with a U missed measured ones by 0.5 eV on average, and was about as often too wide as too narrow.", "r²SCAN+U can choose the wrong magnetic order, or give one to a crystal that really has none."], "caution": "Some of these results are doubtful; see the notes after them.", "structure": {"cell": {"a": 5.124, "c": 16.826}, "sites": [["Ag", "3a", 0, 0, 0], ["Ag", "3a", 0, 0, 0.2869], ["Mn", "3a", 0, 0, 0.4794], ["Te", "3a", 0, 0, 0.8074], ["O", "9b", 0.008, 0.3844, 0.0794], ["O", "9b", 0.0498, 0.7148, 0.5409]], "relaxed_in": "r²SCAN+U (U = 1.7 eV on Mn)", "starting_structure": "a calculated one, made by putting other elements into a structure from the Materials Project or the Crystallography Open Database and relaxing it with the learned potential PET-OMat"}, "values": {"largest_longitudinal_e_C_per_m2": null, "largest_longitudinal_d_pC_per_N": null, "largest_shear_d_pC_per_N": null, "size_of_hydrostatic_d_pC_per_N": null, "largest_longitudinal_g_mV_m_per_N": null, "largest_thickness_coupling_k2_percent": null, "largest_shear_thickness_coupling_k2_percent": null, "largest_clamped_film_e31f_C_per_m2": null, "largest_harvesting_figure_GPa": null, "e_C_per_m2": null, "d_pC_per_N": null}, "ground_state": {"method": "r²SCAN+U", "program": "dft", "energy_above_hull_meV_per_atom": 0, "magnetic_order": "ferromagnetic"}, "notes_on_the_results": {"notes": ["The numbers that follow are only as calculated, and are too unsure to count as results. With the atoms free, the lowest eigenvalue of the elastic constants, which counts a shear's constant twice, is 0.1 GPa. That rests on soft vibrations, a small error in which would change it greatly, so the calculation can't tell whether the crystal is mechanically stable.", "Piezoelectric stress coefficients, with x along a and y in the plane of a and b: e₁₁ = 0.02, e₁₄ = −0.01, e₁₅ = 0.11, e₂₂ = −0.20, e₃₁ = 0.00 and e₃₃ = −0.09 C/m². Strain coefficients, for a free crystal, as calculated but too unsure to count: d₁₁ = −12.5, d₁₄ = −45.2, d₁₅ = 1337, d₂₂ = 72.8, d₃₁ = 0.2 and d₃₃ = −0.8 pC/N.", "Elastic constants, with the atoms free and no field: C₁₁ = 211, C₁₂ = 102, C₁₃ = 73.9, C₃₃ = 144, C₄₄ = 0.8, C₁₄ = 6.1 and C₁₅ = 1.2 GPa.", "The longitudinal e is largest in size along (x, y, z) = (0.85, 0.46, 0.26), at +0.24 C/m². Of that, −0.09 comes from the electrons with the atoms held, and +0.33 from the atoms' shifts.", "A plate's most nearly longitudinal thickness vibration has a coupling k² of up to 0.2%, with the plate's normal along (x, y, z) = (0.79, 0.43, 0.43). Along it, the static permittivity with the cell held is 12.5, and the stiffness against stretching is 176 GPa. A shear thickness vibration's k² is too unsure to count as a result, since a small error in the forces would change it by more than a quarter.", "A clamped film's transverse coefficient e₃₁,f is too unsure to count as a result, since a small error in the forces would change it by more than a quarter.", "The strain coefficients d are too unsure to count one by one, since together they would change by more than a quarter with C₁₁, C₂₂, … C₆₆ each 1 GPa stiffer and the vibrations stiffer by their likely error. Most of that change comes from the elastic constants. So stiffened, the largest longitudinal d would be 17.6 pC/N, a plate's largest voltage coefficient g would be 166 mV m/N and the largest shear coefficient would be 45.0 pC/N. The hydrostatic coefficient, which is the polarisation that an equal pressure on all sides gives, is less sensitive, and is 0.5 pC/N in size. For a field along the polar axis, in whichever sense gives the larger result, the least of the three principal strain coefficients is −0.2 pC/N. That is no further from zero than its error of 0.8 pC/N, so its sign isn't settled.", "Those oversensitive figures came out as follows: the shear k² 49.3%, e₃₁,f 2.14 C/m², e₃₁,f²/ε 26.3 GPa, the largest longitudinal d 556.0 pC/N, a plate's largest g 3185.7 mV m/N and the largest shear coefficient 1345.4 pC/N.", "A comparison in PBEsol, with a U of 3.9 eV on Mn, on the crystal relaxed again, gave no result. With the atoms free, the lowest eigenvalue of the elastic constants, which counts a shear's constant twice, is −9.5 GPa, and still −5.8 GPa with the vibrations and strains stiffened by their error, so the crystal is mechanically unstable. That relaxation, and any run in PBEsol with phonons or Berry phases, count in this record's times, but not in its values."]}, "run_times": {"this_property": ["r²SCAN+U finite-difference Γ-point phonons with their ground state (10 atoms, 128 k-points, spin-polarised): 74 s on 16 vCPUs (AMD EPYC).", "r²SCAN+U single point with Berry-phase polarisation (10 atoms, 6×6×6 k-mesh, spin-polarised): 37 s on 4 vCPUs (Intel Xeon).", "r²SCAN+U single point with Berry-phase polarisation, 25 runs (10 atoms, spin-polarised): from 8 s to 35 s (both of those: 6×6×6 k-mesh) on 16 vCPUs, summing to 8.5 min.", "HSE06 single point (10 atoms, 50 k-points, spin-polarised): 48 s on 16 vCPUs (Intel Xeon).", "HSE06 DFPT permittivity and Born charges with their ground state (10 atoms, 50 k-points, further k-points of its own for the field's response, spin-polarised): 5.3 min on 16 vCPUs (Intel Xeon).", "PBEsol+U single point, 3 runs (10 atoms, spin-polarised): from 9 s (81 k-points) to 29 s (400 k-points) on 4 vCPUs (AMD EPYC), summing to 59 s.", "PBEsol+U relaxation (10 atoms, 196 k-points, spin-polarised, 6 steps): 16 s on 16 vCPUs (AMD EPYC).", "PBEsol+U single point with band energies (10 atoms, 320 k-points, bands at 175 k-points, spin-polarised): 24 s on 16 vCPUs (AMD EPYC).", "PBEsol+U single point with band energies (10 atoms, 320 k-points, bands at 32 k-points, spin-polarised): 26 s on 4 vCPUs (AMD EPYC).", "PBEsol+U DFPT Γ-point phonons, permittivity and Born charges with their ground state (10 atoms, 196 k-points, further k-points of its own for the field's response, spin-polarised): 40 s on 16 vCPUs (AMD EPYC).", "PBEsol+U single point with Berry-phase polarisation, 5 runs (10 atoms, 9×9×9 k-mesh, spin-polarised): 17 to 60 s each on 16 vCPUs, summing to 2.3 min.", "Together these used 5.3 vCPU-hours."]}}